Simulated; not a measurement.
{"formula": "Ca3WO6", "space_group": "P2_1/c", "property": "point defect", "of": {"defect": "W on Ca's site", "site": ["Ca", "2a", 0, 0, 0]}, "method": {"name": "HSE06 supercell at one k-point, with the atoms relaxed from where r²SCAN left them after a search in PBEsol, and corrected for its size, with r²SCAN's changes of energy in a larger supercell of 200 atoms", "program": "VASP 6.6.1, with our DFT code for the band gap and the permittivities, and pydefect 0.10.1 for the correction", "known_error": "This sort of defect wasn't checked systematically, but donors' levels deeper than 0.1 eV were 0.3 eV from measured ones on average, and anion vacancies' 0.5 eV; those tests had no larger supercell and no relaxation in the hybrid."}, "notes": ["Each charge's spin was chosen at a k-point that splits degenerate levels, and in PBEsol unless another came close there, so a higher one may be the true one. Only the nearest neighbours are listed, so longer bonds may be left out. An element's sites are numbered in the order in which the structure lists them.", "In such a compound of W, HSE06's gap may be too wide as well as too narrow, and the levels' depths err with it.", "The remaining notes are on the crystal's structure and ground state.", "A real form can lie above another if it is made at high pressure or temperature. DFT can also misrank two forms, as r²SCAN puts rutile above anatase, and hcp Co above bcc.", "In a wide-gap oxide of Ti, V, Nb, Ta, Mo or W, the gap in r²SCAN is typically 0 to 15% below the measured edge of absorption, by our tests."], "caution": "Some of these results are doubtful; see the notes after them.", "structure": {"cell": {"a": 5.527, "b": 5.814, "c": 9.693, "beta": 124.47}, "sites": [["Ca", "2a", 0, 0, 0], ["Ca", "4e", 0.2265, 0.0586, 0.7431], ["W", "2d", 0.5, 0, 0.5], ["O", "4e", 0.1658, 0.1755, 0.4496], ["O", "4e", 0.2609, 0.7251, 0.4279], ["O", "4e", 0.3912, 0.0545, 0.2753]], "relaxed_in": "r²SCAN", "starting_structure": "a measured one from the Crystallography Open Database"}, "values": {"host_band_gap_eV": 4.74, "stable_charges": null, "transition_levels": [{"charges": "+4/+3", "above_valence_band_eV": null, "below_conduction_band_eV": null}, {"charges": "+3/+2", "above_valence_band_eV": null, "below_conduction_band_eV": null}, {"charges": "+2/+1", "above_valence_band_eV": null, "below_conduction_band_eV": null}, {"charges": "+1/-1", "above_valence_band_eV": null, "below_conduction_band_eV": null}]}, "ground_state": {"method": "r²SCAN", "program": "our DFT code", "energy_above_hull_meV_per_atom": 8, "magnetic_order": "none"}, "notes_on_the_results": {"notes": ["Charges from +4 to −2 were calculated, in a supercell of 80 atoms whose images lie 11.1 Å apart. There, at one mean-value k-point, away from Γ, VASP relaxed 58 defect structures with PBEsol, and then, with r²SCAN, the best at each charge that the defect held. A relaxation stops, often at its first step in the second functional, once it is predicted to gain under 4 meV more in the first or 8 meV in the second, and that gain is counted. One that runs out of steps may have up to 50 meV left. The size correction (after Kumagai and Oba) uses a static permittivity of 19 to 33 by axis. Each of two sites of Ca had its own search through the charges. The numbers here are for the site Ca1, on which the defect costs least in r²SCAN, to within 0.05 eV, at a charge of 0.", "VASP then relaxed the perfect cell and seven of the defect's structures in HSE06, on the same lattice. The perfect cell's atoms moved by up to 0.01 Å, which gained 0.07 eV, and the defect's structures were given the same moves beforehand. The valence-band top is the perfect cell's highest level, moved by r²SCAN's step from its k-point to the true top. The gap of 4.74 eV is HSE06's by our DFT code on r²SCAN's structure, plus the 0.06 eV by which relaxing widened it at the cell's k-point. These values leave out spin–orbit coupling, which narrows the ground state's gap by 0.07 eV.", "With r²SCAN, VASP also relaxed the states that are stable or nearly so in a larger supercell, of 200 atoms whose images lie 14.8 Å apart, and corrected them likewise. That changed their energies by +0.81 eV at +4, +0.37 eV at +3, +0.10 eV at +2, −0.01 eV at +1, −0.08 eV at 0, −0.13 eV at −1 and −0.15 eV at −2. HSE06 wasn't run in that cell, and its energies at those charges are given the same changes. A still larger cell might move a level by up to as much again, either way.", "As the Fermi level rises through the gap, the defect's charge seems to go from +4 to +3, then +2, then +1, then −1. (+4/+3) isn't settled, and came out 3.14 eV above the valence-band top and 1.60 eV below the conduction-band bottom. (+3/+2) isn't settled, and came out 3.54 eV above the valence-band top and 1.20 eV below the conduction-band bottom. (+2/+1) isn't settled, and came out 3.69 eV above the valence-band top and 1.05 eV below the conduction-band bottom. (+1/−1) isn't settled, and came out 4.20 eV above the valence-band top and 0.54 eV below the conduction-band bottom. It takes more than one electron at once (negative U), and there the charge 0 lies 0.12 eV higher.", "Counting from the valence-band top, the study from r²SCAN's energies, in HSE06's gap of 4.68 eV on r²SCAN's structure, has (+4/+3) at 3.24 eV; (+3/+2) at 3.52 eV; (+2/+1) at 3.61 eV; (+1/0) at 4.15 eV; (0/−1) at 4.27 eV; (−1/−2) at 4.45 eV.", "At a charge of +4, it has 6 O at 1.93 to 1.96 Å, where Ca had 6 O at 2.27 to 2.33 Å. At a charge of +3, with one unpaired electron and 78% of the atoms' spin on one W, it has 6 O at 1.90 to 2.06 Å, where Ca had 6 O at 2.27 to 2.33 Å. At a charge of +2, with two unpaired electrons and 82% of the atoms' spin on one W, it has 6 O at 2.02 to 2.11 Å, where Ca had 6 O at 2.27 to 2.33 Å. At a charge of +1, with three unpaired electrons and 80% of the atoms' spin on one W, it has 6 O at 2.12 Å, where Ca had 6 O at 2.27 to 2.33 Å. At a charge of −1, with one unpaired electron and 50% of the atoms' spin on one W, it has 6 O at 2.06 to 2.15 Å, where Ca had 6 O at 2.27 to 2.33 Å.", "The defect's own relaxation in HSE06 gained 0.03 eV at +4, 0.03 eV at +3, 0.03 eV at +2, 0.06 eV at +1, 0.05 eV at 0, 0.41 eV at −1 and 0.03 eV at −2.", "The following capture's numbers are only for information, and aren't settled, since its level isn't. At a charge of +3 the defect can capture a hole from the valence-band top, which frees 3.14 eV. The atoms then move, by 2.5 amu^½ Å in mass-weighted distance, and give 1.41 eV to phonons, so the emission peaks at 1.73 eV. Of that relaxation, 0.64 eV is the correction for the cell's size, mostly for the ions' polarisation beyond it. The motion and its forces are only those within the cell. By the forces that set off that motion, the phonons' mean energy is 74 meV, and so the Huang–Rhys factor is 19. That makes the band 0.76 eV wide at half its height in the cold, and 0.80 eV at 300 K. The two states' parabolas cross 0.53 eV up, which is the classical barrier to capture without light. Any error in HSE06's gap passes into these energies.", "Where W has a partly filled d or f shell, its levels are less sure, since its starting structures and spins come from semilocal functionals, and a hybrid too can misplace such a shell. At a charge of −1 the host's own atoms have taken moments in the hybrid, which the runs without spin lack. That can make it far too stable, so these levels and energies can't be trusted.", "The levels on the other site are only for information, and are from r²SCAN's energies in the first supercell, counted from HSE06's valence-band top. On Ca2 it costs 2.95 eV more in mid-gap, and has (+4/+3) at 2.59 eV; (+3/+2) at 3.64 eV; (+2/+1) not settled; (+1/0) not settled. So a lower state on another site may have been missed.", "The remaining notes are on the crystal's structure and ground state.", "The crystal lies 8 meV per atom above another structure of this formula, one from the Materials Project in space group R-3."]}, "run_times": {"this_property": ["Our DFT code, r²SCAN single point (20 atoms, 36 k-points): 11 s on 4 vCPUs (Intel Xeon Platinum 8488C).", "Our DFT code, HSE06 single point with band energies (20 atoms, 24 k-points, bands at 6 k-points): 92 s on 16 vCPUs (Intel Xeon).", "Our DFT code, r²SCAN single point with band energies (20 atoms, 72 k-points, bands at 4 k-points): 17 s on 4 vCPUs (Intel Xeon).", "Our DFT code, r²SCAN DFPT Γ-point phonons, permittivity and Born charges with their ground state (20 atoms, 36 k-points, further k-points of its own for the field's response): 55 s on 16 vCPUs (AMD EPYC).", "pydefect, finite-size charge corrections, 72 runs: 2 to 4 s each on 4 vCPUs, summing to 2.6 min.", "Its runs, timed or not, include those on the perfect crystal, and the semilocal search for the defect's structures."]}}